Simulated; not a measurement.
{"formula": "Ba2Sr2La2Cu6O13", "space_group": "Fmm2", "property": "relaxed structure and formation energy", "method": {"name": "r²SCAN+U (U = 3 eV on Cu)", "program": "dft", "known_error": "On oxides, oxysalts and halides of mono- and divalent Cu in our tests, each left out of the fit of its elements' energies, it missed measured formation enthalpies by 0.02 eV per atom on average. Its competing phases and elements may have used any of our builds. Put on one zero, their energies agreed within 0.13 meV per atom in nine of ten, but about one magnetic run in fifty ended in another state."}, "notes": ["A learned potential took the relaxation's first steps, and DFT finished it. No distortion of lower symmetry was looked for, except any that an order of spins or orbitals brings, so the crystal may be unstable against one.", "The hull is built from a list of measured and predicted phases of these elements, in the same method. Most of those were relaxed by a learned potential and then loosely by DFT, which in a few left the potential's cell as it was.", "The energies of the metals with a U, and of O₂, F₂ and Cl₂, each have a shift that is fitted to measured formation enthalpies.", "A label such as Cu1 counts that element's sites, in the structure's order.", "Our list of phases has no other structure of this formula, so none was compared.", "In our tests on ten oxides and oxychlorides of divalent Cu, the gap in r²SCAN with a U missed measured ones by 0.4 eV on average, and was from 1.0 too narrow to 0.4 too wide.", "r²SCAN+U can choose the wrong magnetic order, or give one to a crystal that really has none."], "caution": "Some of these results are doubtful; see the notes after them.", "structure": {"cell": {"a": 7.717, "b": 7.907, "c": 23.447}, "sites": [["Ba", "8d", 0.2446, 0, 0], ["Sr", "8d", 0.2474, 0, 0.1903], ["La", "8d", 0.2503, 0, 0.8415], ["Cu", "8c", 0, 0.2355, 0.0961], ["Cu", "8c", 0, 0.249, 0.4186], ["Cu", "8c", 0, 0.2483, 0.7637], ["O", "4a", 0, 0, 0.1084], ["O", "4a", 0, 0, 0.2699], ["O", "4a", 0, 0, 0.4091], ["O", "4a", 0, 0, 0.7769], ["O", "4a", 0, 0, 0.9108], ["O", "8b", 0.25, 0.25, 0.2735], ["O", "8b", 0.25, 0.25, 0.4085], ["O", "8c", 0, 0.2064, 0.6705], ["O", "8c", 0, 0.2359, 0.5188]], "relaxed_in": "r²SCAN+U (U = 3 eV on Cu)", "before_relaxation": {"source": "a calculated one from the Materials Project", "space_group": "Fmm2", "cell": {"a": 7.768, "b": 7.941, "c": 23.7}, "sites": [["Ba", "8d", 0.2431, 0, 0], ["Sr", "8d", 0.2461, 0, 0.1895], ["La", "8d", 0.2499, 0, 0.8412], ["Cu", "8c", 0, 0.2398, 0.0953], ["Cu", "8c", 0, 0.2486, 0.4159], ["Cu", "8c", 0, 0.2486, 0.7646], ["O", "4a", 0, 0, 0.1005], ["O", "4a", 0, 0, 0.2701], ["O", "4a", 0, 0, 0.4068], ["O", "4a", 0, 0, 0.7748], ["O", "4a", 0, 0, 0.9089], ["O", "8b", 0.25, 0.25, 0.2737], ["O", "8b", 0.25, 0.25, 0.4071], ["O", "8c", 0, 0.2188, 0.6708], ["O", "8c", 0, 0.2293, 0.5188]]}}, "values": {"formation_energy_eV_per_atom": -2.113, "energy_above_hull_meV_per_atom": 27, "band_gap_eV": 1.03, "gap_is_direct": false, "least_direct_gap_eV": 1.24, "density_g_per_cm3": 6.11, "volume_Å3_per_atom": 14.31, "magnetic_order": "antiferromagnetic", "kind_of_order_is_decided_in_this_method": false, "net_moment_μB_per_formula_unit": 0.0, "dimensions_of_bonding": 3, "is_polar": true, "nearest_neighbours_Å": {"Cu–O": 1.8, "La–O": 2.45, "Sr–O": 2.59, "Ba–O": 2.75}, "neighbours": {"Ba": "9 O at 2.75 to 3.17 Å", "Sr": "9 O at 2.59 to 3.04 Å", "La": "8 O at 2.45 to 2.56 Å [LaO₈ cube]", "Cu1": "3 O (1 at 1.80, 1 at 1.83 and 1 at 1.88 Å) [CuO₃, flat, with angles of 96, 106 and 158°]", "Cu2": "5 O (4 at 1.94 to 1.99 and 1 at 2.35 Å) [CuO₅ square pyramid]", "Cu3": "5 O at 1.94 to 2.21 Å [CuO₅ square pyramid]", "O1": "2 Cu at 1.88 Å (162° apart), 2 Sr at 2.71 Å and 2 Ba at 3.17 Å", "O2, O4 and O6": "2 Cu at 1.94 to 2.00 Å (162 to 172° apart), 2 La at 2.45 to 2.56 Å and 2 Sr at 2.67 to 2.81 Å", "O3, O5 and O7": "2 Cu at 1.94 to 1.99 Å (166 to 170° apart), 2 La at 2.49 to 2.53 Å and 2 Ba at 2.82 to 2.92 Å", "O8": "2 Cu at 1.80 and 2.21 Å (157° apart) and 4 Sr (2 at 2.59 and 2 at 3.04 Å)", "O9": "2 Cu at 1.83 and 2.35 Å (170° apart) and 4 Ba (2 at 2.75 and 2 at 2.85 Å)"}, "shortest_distances_of_other_pairs_Å": {"Sr–Cu": 3.25, "La–Cu": 3.3, "Ba–Cu": 3.34, "Sr–La": 3.54, "Cu–Cu": 3.63, "Ba–La": 3.72, "Ba–Ba": 3.78, "Sr–Sr": 3.82, "La–La": 3.85}, "lowest_mixture_of_other_formulas": [{"formula": "BaCuO2", "space_group": "Cmcm", "share_of_atoms": 0.32, "formation_energy_eV_per_atom": -1.914, "structure_is_from": "the Materials Project"}, {"formula": "SrCuO2", "space_group": "Cmcm", "share_of_atoms": 0.32, "formation_energy_eV_per_atom": -1.993, "structure_is_from": "the Materials Project"}, {"formula": "La2CuO4", "space_group": "I4/mmm", "share_of_atoms": 0.28, "formation_energy_eV_per_atom": -2.946, "structure_is_from": "the Materials Project"}, {"formula": "CuO", "space_group": "C2/c", "share_of_atoms": 0.08, "formation_energy_eV_per_atom": -0.813, "structure_is_from": "the Materials Project"}], "energy_above_that_mixture_meV_per_atom": 27}, "notes_on_the_results": {"notes": ["Through its 9 O, Ba shares faces with 4 Ba, 1 La and 4 Cu, edges with 2 Cu, and corners with 4 Ba, 2 Sr, 4 La and 2 Cu. Through its 9 O, Sr shares faces with 4 Sr, 1 La and 4 Cu, edges with 2 Cu, and corners with 2 Ba, 4 Sr, 4 La and 2 Cu. Through its 8 O, La shares faces with 1 Ba and 1 Sr, edges with 4 La and 8 Cu, and corners with 4 Ba and 4 Sr. Through its 3 O, Cu1 shares edges with 2 Ba and 2 Sr, and corners with 2 Ba, 2 Sr and 3 Cu (Cu–O–Cu 157 to 170°). Through its 5 O, Cu2 shares faces with 4 Ba, edges with 4 La, and corners with 5 Cu (Cu–O–Cu 166 to 170°). Through its 5 O, Cu3 shares faces with 4 Sr, edges with 4 La, and corners with 5 Cu (Cu–O–Cu 157 to 172°).", "The formation energy is relative to bcc Ba, fcc Sr (ferromagnetic in r²SCAN, unlike the real metal; the moments lower that metal by about 8 meV per Sr atom), double hcp La, Cu's fitted energy and O₂'s fitted energy.", "The magnetic order is undecided, since the states that were compared may fill their orbitals differently.", "Occupations of the d shells' natural orbitals, out of 1 for each spin, with U = 3 eV on Cu: Cu1, majority 1.00 × 2, 0.99, 0.98, 0.93 and minority 1.00 × 2, 0.99, 0.96, 0.53; Cu2, majority 1.00 × 3, 0.98, 0.97 and minority 1.00 × 3, 0.97, 0.43; Cu3, majority 1.00 × 3, 0.98, 0.97 and minority 1.00 × 3, 0.97, 0.42.", "The electrons with a U may settle in several states, and this is the lowest that a search found in this cell.", "The band gap is indirect, from the zone-boundary point k = (0.5, 0.5, 0.5) to the zone-boundary point k = (1, 0, 0). The least direct gap lies at the zone-boundary point k = (0.5, 0.5, 0.5). Here k is in the reciprocal axes of the conventional cell."]}, "run_times": {"relaxation_and_ground_state": ["The learned potential PET-MAD, first guess at the structure, which DFT may not use (25 atoms): 16 s on 4 vCPUs (AMD EPYC).", "r²SCAN+U single point, 5 runs (25 atoms): from 41 s (25 k-points, spin-polarised, light settings) to 79 s (25 k-points, spin-polarised) on 4 vCPUs (AMD EPYC), summing to 4.6 min.", "r²SCAN+U single point, 46 runs (spin-polarised): from 29 s to 95 s (both of those: 25 atoms, 72 k-points, light settings) on 16 vCPUs (AMD EPYC), summing to 35 min.", "r²SCAN+U search for the lowest filling of the orbitals, 3 runs (25 atoms, 9 k-points, spin-polarised, light settings): 44 s to 3.4 min each on 4 vCPUs, summing to 5.2 min.", "r²SCAN+U relaxation, 6 runs (25 atoms, spin-polarised, 6 steps): from 59 s (48 k-points) to 3.1 min (100 k-points) on 16 vCPUs (AMD EPYC), summing to 11 min.", "r²SCAN+U single point, 2 runs (25 atoms, 72 k-points, spin-polarised, light settings): 53 to 68 s each on 16 vCPUs (AMD EPYC).", "r²SCAN+U single point, 2 runs (25 atoms, 25 k-points, spin-polarised): 43 to 49 s each on 4 vCPUs (AMD EPYC).", "r²SCAN+U relaxation (25 atoms, 100 k-points, spin-polarised, 7 steps): 83 s on 16 vCPUs (AMD EPYC).", "r²SCAN+U single point with band energies, 2 runs (25 atoms, 100 k-points, spin-polarised): 73 s (bands at 40 k-points) and 79 s (bands at 60 k-points) on 16 vCPUs (AMD EPYC).", "Together these used 14 vCPU-hours."]}}